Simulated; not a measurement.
{"material": "amorphous SiO₂/largely crystalline HfO₂ with an oxide layer of 75% Nb and 25% Y", "family": "dipole layers between amorphous silica and largely crystalline hafnia", "design": {"dopant": "Y", "codopant": "Nb", "share": 75}, "added_cations_1e14_per_cm2": {"Nb": 5.44, "Y": 1.81}, "method": "Learned potentials made this structure. NEP89 quenched the two films, and PET-MAD relaxed them, and then, with every mass set to 25 u, melted the middle of the stack at 5000 K, held it at 3200 K for 4.5 ps, cooled it to 1400 K in 9 ps and then to 100 K, and relaxed it. r²SCAN at 500 eV (PAW, Γ point, dipole correction) then relaxed it for up to 12 steps, towards 0.12 eV/Å. Atoms tagged 0 stayed where the potentials put them, and those tagged 2 moved as one body. The undoped stacks' and crystalline oxides' values were calculated beforehand in the DFT code, with the same PAW files. A threshold shift is the vacuum step of a blank, which is the same stack with a layer of HfO₂, less this stack's.", "check_against_measurements": "This method missed its check: for six elements, differences between mean shifts were 0.32 V off, where 0.25 was allowed and predicting no change gives 0.44. That supports a large change's direction, and not its size. The other quantities are unchecked. No measured shift was compared for Nb. Measured with Y alone, in other stacks: −0.14 V for 0.1 nm of its oxide, and −0.22 V for 0.7 nm (Zheng et al., IEEE Transactions on Electron Devices, 2022).", "limits": "There is no silicon channel, gate metal or fixed charge, and the layer was put at the interface by hand. The potentials have no explicit long-range electrostatics. PET-MAD's energies favour large dipoles more than r²SCAN's do, so it probably exaggerates differences between layers. The slab's free faces can set its gap. The melt's height is fixed by an assumed volume for each oxide, which the added thickness mostly repeats.", "note": "This is one small glass. Its step scatters from glass to glass by 0.6 to 1.2 V, depending on the layer, so only the mean of many is a prediction. A state's shares are as the DFT code divides it among the atoms, and another division would give other shares.", "zero_of_the_shifts": "The blank only adds HfO₂ to HfO₂, which should shift nothing, yet its vacuum step lies 0.26 ± 0.05 V from that of the stack with no layer, for an unknown cause. So the zero of these shifts is unsure by about that much, and those from the blank were mostly more negative than the measured ones. This layer's mean shift is negative from the blank and positive from the stack with no layer, so the calculation doesn't show which way it moves a threshold.", "threshold_shift_of_all_cells_V": {"mean": -0.268, "standard_error": 0.062, "cells": 126, "mean_from_the_stack_with_no_layer": 0.007}, "r2SCAN": {"vacuum_step_hafnia_less_silica_eV": -1.342, "slab_gap_eV": 3.84, "highest_filled_state_shares": {"Si": 0.0, "O": 0.94, "Hf": 0.04, "Nb": 0.01, "Y": 0.0}, "lowest_empty_state_shares": {"Si": 0.0, "O": 0.32, "Hf": 0.05, "Nb": 0.62, "Y": 0.01}, "threshold_shift_V": -0.202, "largest_force_left_eV_per_angstrom": 0.065, "dopants": {"Nb": {"effective_coordination_number": 4.29, "oxygen_bond_angstrom": 1.895, "share_of_its_oxygens_on_Si": 0.15, "share_of_its_oxygens_on_Hf": 0.62}, "Y": {"effective_coordination_number": 5.33, "oxygen_bond_angstrom": 2.255, "share_of_its_oxygens_on_Si": 0.17, "share_of_its_oxygens_on_Hf": 0.5}}, "Si_O_Si_bridges": 45, "oxygens_on_one_Si": 6, "O_O_bonds": 0}, "structure_from_the_learned_potentials": {"cell_angstrom": [10.5, 10.5, 30.0], "elements": "Si O Si Si Si O O O O Si O O Si O O O O O Si O O Si O O Si Si O Si O Si O O O O Si O O Si O Si O O O Si Si O Si Si Si O Si O O O Si O O O O O O O O Si O O O O O Si O O Hf O Hf O O O O O O Hf O O O Hf Hf O Hf O O Hf Hf Hf O O Hf O Hf O O Hf Hf Hf O Hf O O O Hf O O Hf Hf Hf O O O O O O Hf O O Hf O O O O O O O O O O Hf O O Hf Hf O O O O O O Nb Nb O Y O O O O O O O O O O Nb O O Nb O O Nb Nb O Y", "tags": "00001001110001000001110011011001110110111000011011000011100110111100100022121212221221212222211121112112212222112212212112211122222111111211111111111111111111111111111111", "positions_angstrom": [[8.664, 9.329, 6.44], [10.185, 8.838, 6.379], [7.684, 6.596, 6.293], [7.259, 2.282, 8.719], [8.927, 8.437, 11.392], [2.057, 10.131, 6.361], [5.978, 1.662, 7.925], [2.429, 5.612, 11.415], [4.206, 7.21, 12.293], [2.757, 2.358, 9.291], [9.453, 3.037, 5.446], [3.985, 9.291, 7.836], [4.941, 5.082, 6.466], [10.231, 0.028, 9.572], [10.035, 4.465, 7.695], [1.264, 8.725, 8.424], [8.048, 9.364, 7.96], [1.68, 3.224, 8.492], [7.469, 8.053, 8.759], [3.778, 0.296, 12.294], [3.55, 7.381, 9.746], [2.289, 10.179, 12.336], [6.226, 5.941, 5.95], [8.746, 0.332, 5.829], [5.212, 4.34, 9.396], [3.79, 6.374, 11.016], [8.416, 2.32, 7.603], [9.166, 0.739, 10.566], [4.124, 3.152, 9.551], [5.539, 1.998, 6.379], [4.389, 0.881, 6.109], [0.034, 5.929, 12.657], [10.356, 8.161, 10.675], [7.859, 1.306, 9.856], [3.386, 0.126, 7.15], [2.041, 1.97, 10.672], [0.375, 4.884, 10.141], [2.026, 5.938, 6.313], [8.809, 10.073, 11.718], [5.266, 10.281, 11.833], [6.713, 3.685, 9.344], [6.88, 1.986, 5.456], [7.811, 8.13, 5.691], [4.512, 8.522, 9.137], [0.859, 4.606, 8.609], [9.891, 1.937, 11.37], [0.946, 2.118, 11.841], [1.22, 8.806, 6.803], [0.95, 5.046, 11.667], [4.982, 5.33, 10.647], [9.922, 4.499, 6.066], [8.8, 5.603, 5.671], [1.813, 5.718, 7.914], [5.887, 7.891, 8.618], [9.418, 6.536, 13.678], [1.045, 3.605, 12.433], [6.354, 0.914, 12.092], [4.932, 5.23, 8.069], [3.539, 5.602, 5.848], [1.925, 9.684, 10.824], [1.266, 0.863, 12.823], [0.9, 5.006, 5.55], [5.014, 9.561, 10.366], [0.734, 9.257, 9.838], [7.804, 8.059, 10.318], [8.649, 7.672, 12.764], [4.967, 3.49, 6.155], [1.839, 7.519, 6.06], [2.297, 8.912, 13.347], [8.409, 1.913, 6.032], [7.998, 6.759, 7.907], [3.024, 1.074, 8.394], [6.255, 5.239, 23.028], [7.367, 3.489, 22.738], [4.556, 10.475, 20.316], [10.088, 10.486, 22.54], [8.546, 8.706, 17.183], [7.697, 1.74, 24.552], [5.597, 4.169, 18.776], [4.888, 1.736, 24.504], [10.087, 3.482, 22.536], [3.591, 10.486, 24.127], [8.418, 7.231, 19.428], [2.119, 10.485, 22.735], [7.368, 10.491, 22.738], [1.965, 8.742, 19.001], [1.003, 1.736, 23.017], [3.103, 5.077, 17.271], [1.005, 8.736, 23.02], [2.446, 8.737, 24.55], [2.446, 1.739, 24.543], [8.843, 3.486, 24.125], [1.005, 5.235, 23.018], [9.907, 3.514, 20.414], [8.234, 10.078, 19.677], [6.656, 2.388, 17.31], [6.256, 8.74, 23.026], [8.314, 2.366, 14.847], [10.068, 6.783, 20.472], [5.947, 5.218, 20.964], [4.839, 10.489, 22.544], [4.548, 7.083, 20.435], [7.797, 4.242, 15.76], [8.842, 10.488, 24.127], [7.699, 5.237, 24.554], [1.984, 1.652, 18.964], [10.14, 1.737, 24.496], [4.889, 5.238, 24.503], [2.117, 6.986, 22.736], [6.252, 1.739, 23.027], [6.008, 1.827, 20.699], [0.988, 3.655, 18.946], [3.591, 6.985, 24.128], [3.589, 3.486, 24.127], [9.97, 0.101, 20.489], [10.086, 6.985, 22.536], [4.889, 8.736, 24.5], [0.773, 10.467, 19.022], [2.446, 5.236, 24.549], [0.514, 8.662, 20.777], [3.426, 1.639, 20.624], [8.845, 6.987, 24.128], [7.699, 8.743, 24.554], [0.793, 1.793, 20.789], [4.595, 3.428, 20.413], [3.399, 5.191, 20.298], [4.838, 6.987, 22.543], [10.141, 5.234, 24.493], [4.838, 3.486, 22.545], [2.118, 3.488, 22.732], [10.141, 8.732, 24.496], [8.814, 1.772, 20.717], [9.706, 0.029, 15.22], [5.931, 8.767, 20.747], [0.787, 5.193, 20.944], [7.096, 8.651, 18.748], [8.795, 5.2, 20.787], [7.367, 6.99, 22.744], [7.48, 1.571, 19.142], [7.332, 5.317, 19.312], [5.729, 8.545, 17.172], [9.004, 1.184, 17.765], [3.336, 8.793, 20.65], [7.356, 5.549, 17.238], [0.892, 6.72, 18.869], [5.936, 6.892, 19.016], [4.111, 8.325, 13.848], [5.118, 10.312, 16.572], [1.101, 1.748, 16.988], [7.699, 0.6, 13.781], [1.052, 8.766, 17.078], [3.921, 9.584, 15.397], [8.289, 3.504, 19.087], [4.415, 6.997, 14.999], [3.38, 7.212, 18.666], [4.22, 1.567, 16.47], [5.919, 0.106, 18.652], [10.081, 7.416, 14.88], [8.409, 5.462, 14.311], [6.52, 0.117, 15.505], [2.153, 5.228, 18.819], [3.261, 10.378, 18.622], [9.562, 3.718, 16.569], [10.007, 8.865, 16.122], [3.539, 2.967, 18.602], [5.665, 9.206, 13.073], [9.874, 1.88, 16.346], [4.979, 3.135, 17.14], [5.546, 4.331, 15.808], [5.008, 6.404, 16.999]]}, "structure_after_r2SCAN": {"cell_angstrom": [10.5, 10.5, 30.0], "elements": "Si O Si Si Si O O O O Si O O Si O O O O O Si O O Si O O Si Si O Si O Si O O O O Si O O Si O Si O O O Si Si O Si Si Si O Si O O O Si O O O O O O O O Si O O O O O Si O O Hf O Hf O O O O O O Hf O O O Hf Hf O Hf O O Hf Hf Hf O O Hf O Hf O O Hf Hf Hf O Hf O O O Hf O O Hf Hf Hf O O O O O O Hf O O Hf O O O O O O O O O O Hf O O Hf Hf O O O O O O Nb Nb O Y O O O O O O O O O O Nb O O Nb O O Nb Nb O Y", "tags": "00001001110001000001110011011001110110111000011011000011100110111100100022121212221221212222211121112112212222112212212112211122222111111211111111111111111111111111111111", "positions_angstrom": [[8.664, 9.329, 6.44], [10.185, 8.838, 6.379], [7.684, 6.596, 6.293], [7.259, 2.282, 8.719], [8.965, 8.427, 11.338], [2.057, 10.131, 6.361], [5.978, 1.662, 7.925], [2.523, 5.326, 11.103], [3.882, 7.137, 12.271], [2.783, 2.375, 9.282], [9.453, 3.037, 5.446], [3.985, 9.291, 7.836], [4.941, 5.082, 6.466], [10.271, 0.051, 9.506], [10.035, 4.465, 7.695], [1.264, 8.725, 8.424], [8.048, 9.364, 7.96], [1.68, 3.224, 8.492], [7.469, 8.053, 8.759], [3.797, 0.163, 12.38], [3.548, 7.357, 9.691], [2.267, 10.154, 12.411], [6.226, 5.941, 5.95], [8.746, 0.332, 5.829], [5.244, 4.356, 9.396], [3.781, 6.316, 10.93], [8.416, 2.32, 7.603], [9.209, 0.744, 10.506], [4.152, 3.169, 9.543], [5.539, 1.998, 6.379], [4.389, 0.881, 6.109], [0.295, 6.054, 12.517], [10.35, 8.138, 10.567], [7.869, 1.308, 9.855], [3.386, 0.126, 7.15], [2.1, 1.979, 10.679], [0.295, 4.852, 10.111], [2.026, 5.938, 6.313], [8.888, 10.061, 11.646], [5.273, 10.149, 11.87], [6.736, 3.689, 9.338], [6.88, 1.986, 5.456], [7.811, 8.13, 5.691], [4.512, 8.522, 9.137], [0.859, 4.606, 8.609], [9.939, 1.92, 11.33], [0.985, 2.12, 11.824], [1.22, 8.806, 6.803], [1.021, 4.996, 11.564], [5.087, 5.385, 10.631], [9.922, 4.499, 6.066], [8.8, 5.603, 5.671], [1.813, 5.718, 7.914], [5.887, 7.891, 8.618], [9.646, 6.537, 13.549], [1.029, 3.608, 12.421], [6.398, 0.738, 12.135], [4.932, 5.23, 8.069], [3.539, 5.602, 5.848], [1.882, 9.684, 10.89], [1.308, 0.91, 12.852], [0.9, 5.006, 5.55], [4.977, 9.542, 10.364], [0.751, 9.272, 9.828], [7.787, 8.055, 10.324], [8.786, 7.68, 12.733], [4.967, 3.49, 6.155], [1.839, 7.519, 6.06], [2.19, 8.941, 13.473], [8.409, 1.913, 6.032], [7.998, 6.759, 7.907], [3.024, 1.074, 8.394], [6.692, 5.154, 22.746], [7.804, 3.404, 22.456], [4.979, 10.389, 20.065], [10.525, 10.401, 22.258], [8.98, 8.695, 16.989], [8.134, 1.654, 24.27], [5.995, 4.142, 18.489], [5.326, 1.651, 24.222], [10.524, 3.396, 22.254], [4.028, 10.401, 23.845], [8.83, 7.162, 19.19], [2.556, 10.4, 22.453], [7.806, 10.406, 22.456], [2.388, 8.65, 18.709], [1.44, 1.651, 22.735], [3.545, 4.923, 17.048], [1.442, 8.651, 22.738], [2.884, 8.652, 24.268], [2.883, 1.654, 24.261], [9.28, 3.401, 23.843], [1.442, 5.15, 22.736], [10.329, 3.428, 20.138], [8.661, 10.001, 19.422], [7.046, 2.325, 17.076], [6.693, 8.655, 22.744], [8.657, 2.322, 14.663], [10.498, 6.708, 20.19], [6.385, 5.116, 20.691], [5.276, 10.404, 22.262], [4.96, 6.999, 20.172], [8.17, 4.167, 15.563], [9.279, 10.403, 23.845], [8.136, 5.152, 24.272], [2.403, 1.591, 18.686], [10.578, 1.652, 24.214], [5.326, 5.152, 24.221], [2.554, 6.901, 22.454], [6.69, 1.654, 22.745], [6.443, 1.758, 20.432], [1.419, 3.564, 18.675], [4.028, 6.9, 23.846], [4.026, 3.401, 23.845], [10.406, 0.02, 20.204], [10.523, 6.9, 22.254], [5.326, 8.651, 24.218], [1.248, 10.393, 18.757], [2.883, 5.151, 24.267], [0.951, 8.579, 20.489], [3.848, 1.536, 20.36], [9.282, 6.901, 23.846], [8.136, 8.657, 24.272], [1.222, 1.716, 20.508], [5.045, 3.348, 20.143], [3.832, 5.102, 20.049], [5.275, 6.901, 22.261], [10.578, 5.149, 24.211], [5.275, 3.401, 22.262], [2.555, 3.403, 22.45], [10.578, 8.646, 24.214], [9.25, 1.688, 20.45], [10.036, -0.001, 15.019], [6.357, 8.688, 20.49], [1.231, 5.121, 20.652], [7.511, 8.574, 18.496], [9.244, 5.12, 20.514], [7.804, 6.905, 22.461], [7.909, 1.486, 18.882], [7.762, 5.251, 19.058], [6.11, 8.452, 16.944], [9.482, 1.146, 17.557], [3.759, 8.718, 20.367], [7.785, 5.519, 17.003], [1.31, 6.64, 18.58], [6.354, 6.817, 18.778], [4.049, 8.241, 13.836], [5.362, 10.217, 16.468], [1.534, 1.676, 16.71], [7.926, 0.586, 13.695], [1.484, 8.702, 16.813], [4.088, 9.49, 15.372], [8.689, 3.426, 18.837], [4.422, 6.885, 14.921], [3.79, 7.093, 18.412], [4.588, 1.529, 16.219], [6.345, 0.023, 18.418], [10.343, 7.345, 14.763], [8.698, 5.376, 14.09], [6.744, 0.014, 15.341], [2.58, 5.151, 18.576], [3.745, 10.267, 18.292], [9.981, 3.666, 16.334], [10.413, 8.851, 15.898], [3.994, 2.854, 18.367], [5.62, 8.952, 12.977], [10.303, 1.841, 16.099], [5.366, 3.079, 16.874], [5.968, 4.278, 15.548], [5.424, 6.305, 16.763]]}, "run_times": ["melt and quench of 2 cells with the learned potential PET-MAD, 64 runs (170 atoms): 3,307 to 7,091 s each on 4 vCPUs (AMD EPYC, Intel Xeon).", "r²SCAN relaxation, 127 runs (170 atoms): 112 to 1,051 s each on 16 vCPUs (AMD EPYC, Intel Xeon).", "HSE06 single point, 4 runs (170 atoms): 429 to 949 s each on 16 vCPUs (AMD EPYC, Intel Xeon)."]}